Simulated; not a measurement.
{"formula": "Ti2Ni2GaSb", "space_group": "I-42d", "property": "point defect", "of": {"defect": "As on Sb's site"}, "method": {"name": "DD-RSH-CAM supercell at one k-point, with the atoms held where r²SCAN left them after a search in PBEsol, and corrected for its size", "program": "VASP 6.6.1, with our DFT code for the band gap and the permittivities, and pydefect 0.10.1 for the correction"}, "notes": ["Charges from +2 to −2 were calculated, in a supercell of 60 atoms whose images lie 10.8 Å apart. There, at one mean-value k-point, away from Γ, VASP relaxed 15 defect structures with PBEsol, and then, with r²SCAN, the best at each charge that the defect held. A relaxation stops, often at its first step in the second functional, once it is predicted to gain under 4 meV more in the first or 8 meV in the second, and that gain is counted. One that runs out of steps may have up to 50 meV left. The size correction (after Kumagai and Oba) uses a static permittivity of 28 to 29 by axis.", "An electron that might trap itself beside it wasn't sought. Only the nearest neighbours are listed, so longer bonds may be left out.", "The remaining notes are on the crystal's structure and ground state.", "In an intermetallic compound, boride, carbide or silicide of a transition metal, the gap in r²SCAN can be too wide as well as too narrow."], "structure": {"cell": {"a": 5.783, "c": 11.537}, "sites": [["Ti", "8c", 0, 0, 0.2422], ["Ni", "8d", 0.2453, 0.25, 0.125], ["Ga", "4a", 0, 0, 0], ["Sb", "4b", 0, 0, 0.5]], "relaxed_in": "r²SCAN", "starting_structure": "a calculated one from the Open Quantum Materials Database"}, "values": {"host_band_gap_eV": 0.35, "stable_charges": [0], "transition_levels": []}, "ground_state": {"method": "r²SCAN", "program": "our DFT code", "energy_above_hull_meV_per_atom": 0, "magnetic_order": "none"}, "notes_on_the_results": {"notes": ["VASP then ran DD-RSH-CAM on one of the defect's structures and on the perfect cell, with the atoms held. Those are the states that were stable in r²SCAN or might become so, and the hybrid hasn't tested any other charge. The valence-band top is the perfect cell's highest level, moved by r²SCAN's step from its k-point to the true top, and the gap of 0.3 eV is DD-RSH-CAM's by our DFT code. These values leave out spin–orbit coupling, which hardly changes the ground state's gap. DD-RSH-CAM's share of exact exchange falls from 100% at short range to 5% at long range, which is the inverse of the crystal's electronic permittivity, and is half way between at 0.3 Å. Where a band edge is made of d levels whose shell isn't full, DD-RSH-CAM's gap can be far too wide: by 1 to 3 eV in the monoxides from MnO to NiO (Liu et al., 2020, J. Phys.: Condens. Matter 32, 015502). In our tests it is 0.7 eV too wide in TiO₂, whose shell is empty, and in LiCoO₂, whose cobalt has no moment, it is 6.5 eV where HSE06 gives 4.2.", "The defect is neutral at every Fermi level, with no level found in the gap. No positive state was found to be stable in the gap. No negative state was found to be stable in the gap.", "Counting from the valence-band top, the study from r²SCAN's energies, in HSE06's gap of 0.7 eV, has no level in the gap.", "At a charge of 0, it has 4 Ni at 2.44 Å and 6 Ti at 2.83 to 2.93 Å, where Sb had 4 Ni at 2.52 Å and 6 Ti at 2.89 to 2.97 Å."], "on_the_method": {"known_error": "This sort of defect wasn't checked systematically, but donors' levels deeper than 0.1 eV were 0.4 eV from measured ones on average, and anion vacancies' 0.2 eV."}}, "run_times": {"this_property": ["Our DFT code, r²SCAN DFPT permittivity and Born charges with their ground state (12 atoms, 200 k-points, further k-points of its own for the field's response): 21 s on 16 vCPUs (AMD EPYC).", "Our DFT code, RPA@r²SCAN dielectric matrix at one q-point with its ground state (12 atoms, 4 k-points, 805 empty bands, 150 eV screening cutoff): 14 s on 16 vCPUs (AMD EPYC).", "Our DFT code, DD-RSH-CAM single point (12 atoms, 75 k-points): 71 s on 16 vCPUs (Intel Xeon).", "Our DFT code, DD-RSH-CAM's screened stand-in single point with band energies (12 atoms, 75 k-points, bands at 2 k-points): 82 s on 16 vCPUs (AMD EPYC).", "Our DFT code, r²SCAN single point (12 atoms, 75 k-points): 10 s on 4 vCPUs (AMD EPYC).", "Our DFT code, HSE06 single point with band energies (12 atoms, 75 k-points, bands at 2 k-points): 1.9 min on 16 vCPUs (AMD EPYC).", "Our DFT code, r²SCAN single point with band energies (12 atoms, 5×5×5 k-mesh, bands at 4 k-points): 13 s on 4 vCPUs (AMD EPYC).", "Our DFT code, r²SCAN DFPT Γ-point phonons, permittivity and Born charges with their ground state (12 atoms, 200 k-points, further k-points of its own for the field's response): 89 s on 16 vCPUs (AMD EPYC).", "pydefect, finite-size charge corrections, 12 runs: 2 s each on 4 vCPUs (AMD EPYC), summing to 24 s.", "Its runs, timed or not, include those on the perfect crystal, and the semilocal search for the defect's structures."]}}